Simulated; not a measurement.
{"formula": "CaScAsO", "space_group": "Pmma", "property": "orbital make-up of the electronic states", "method": {"name": "r²SCAN, with Löwdin's projections of the states", "program": "our DFT code", "known_error": "In our tests on 61 crystals, our DFT code and VASP agreed within 0.05 eV on a centre and 1 point on a share nine times in ten, but another choice of orbitals often changes a share by 10 to 60% of itself, and typically moves a centre by 0.1 eV, or by 0.3 for an early metal's d and 0.7 for a metal's p."}, "notes": ["Our DFT code projects the states on free atoms' orbitals, made orthogonal by Löwdin's method, and our own script averages over energy, so counts and shares are approximate.", "A shell's centre is the mean energy of the middle 80% of its filled states, over all its element's atoms, and its marks are the means around their 10% and 90% points. Its count includes its share of the bonds, so a formally empty shell has one too.", "What a shell has below the lowest energy that is counted, as in the 2s bands of N, O and F, is left out, so its count can be short.", "Energies are from the valence-band top, and states are counted down to −12 eV, or −17 for As 4s. A shell may have gaps between its marks, so its centre is a mean and needn't be a level. Weight in a distant band can pull a mark far out, and the centre too.", "The shares of the highest filled and the lowest empty state are means over any states that are degenerate with them. Those within 0.3 eV can differ, since a flatter band nearby can outweigh that state.", "The rest of the states lies in shells that aren't named, such as most elements' outer s, or in no orbital, as between the atoms. Most metals' empty p shells aren't projected on, so their neighbours' counts and shares take in part of that weight.", "The empty d shell of Ca is projected on for the shares, and not for the counts.", "The d shells of Ca and Sc are wide enough to take in part of the neighbours' states, so their weight in the filled states can be too high."], "caution": "The crystal's structure or ground state is in some doubt; see the notes after the results.", "values": {"filled_shells": {"Sc 3d": {"electrons_per_atom": 1.5, "centre_eV": -3.4, "lower_mark_eV": -6.9, "upper_mark_eV": -1.4}, "As 4s": {"electrons_per_atom": 1.7, "centre_eV": -10.29, "lower_mark_eV": -10.6, "upper_mark_eV": -9.6}, "As 4p": {"electrons_per_atom": 4.5, "centre_eV": -2.1, "lower_mark_eV": -3.4, "upper_mark_eV": -1.2}, "O 2p": {"electrons_per_atom": 5.1, "centre_eV": -4.75, "lower_mark_eV": -5.4, "upper_mark_eV": -3.7}}, "shares_within_0.3_eV_of_the_valence_band_top_percent": {"As 4p": 85, "Sc 3d": 8, "O 2p": 3, "Ca 3d": 2, "the rest": 2}, "shares_within_0.3_eV_of_the_conduction_band_bottom_percent": {"Sc 3d": 82, "As 4p": 8, "Ca 3d": 4, "O 2p": 1, "the rest": 4}, "shares_of_the_highest_filled_state_percent": {"As 4p": 93, "O 2p": 4, "Ca 3d": 1, "the rest": 2}, "shares_of_the_lowest_empty_state_percent": {"Sc 3d": 88, "Ca 3d": 6, "O 2p": 1, "the rest": 5}}, "structure": {"cell": {"a": 6.12, "b": 4.042, "c": 6.67}, "sites": [["Ca", "2e", 0.25, 0, 0.346], ["Sc", "2b", 0, 0.5, 0], ["As", "2e", 0.25, 0, 0.7945], ["O", "2f", 0.25, 0.5, 0.2037]], "relaxed_in": "r²SCAN", "starting_structure": "a calculated one from the Open Quantum Materials Database"}, "ground_state": {"method": "r²SCAN", "program": "our DFT code", "energy_above_hull_meV_per_atom": 75, "magnetic_order": "none"}, "notes_on_the_results": {"notes": ["The remaining notes are on the crystal's structure and ground state.", "In r²SCAN, a gap as narrow as this crystal's is often half the real one, or less."]}, "run_times": {"this_property": ["Our DFT code, r²SCAN single point with density of states, 2 runs (8 atoms, 175 k-points, 1,134-point k-mesh for the density of states): 13 to 14 s each on 16 vCPUs (AMD EPYC).", "Of these, the runs added for the analysis of the shells (methods run: r²SCAN) used 3.7 vCPU-minutes.", "Of these, the runs added for the analysis of the band edges (methods run: r²SCAN) used 3.5 vCPU-minutes.", "A calculation may also rest on runs that weren't added for it."]}}